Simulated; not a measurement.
{"formula": "Mn7F16", "space_group": "R-3", "property": "lattice thermal conductivity", "of": {"temperature_K": 600}, "method": {"name": "the phonons' Boltzmann equation with three-phonon, four-phonon and isotope scattering but none by spins, and wave-like tunnelling between branches, on forces from r²SCAN+U", "program": "The DFT code, phono3py 4.13 and FourPhonon 1.3, with our own scripts for the force constants", "known_error": "In our tests near 300 K, some in PBEsol, crystals that were too anharmonic for this method or had imaginary modes came out at 0.3 to 4 times the measured value."}, "notes": ["An element's sites are numbered in the order in which the structure lists them.", "Wavevectors q are in the reciprocal axes of the conventional cell.", "The remaining notes are on the crystal's structure and ground state.", "In our tests on five chlorides and bromides, the gap in r²SCAN with a U was up to 1.5 eV too narrow. We have tested no fluoride, whose gap may be several eV too narrow.", "r²SCAN+U can choose the wrong magnetic order, or give one to a crystal that really has none."], "caution": "Some of these results are doubtful; see the notes after them.", "values": {"conductivity_W_per_m_K": null}, "structure": {"cell": {"a": 6.472, "c": 25.952}, "sites": [["Mn", "3a", 0, 0, 0], ["Mn", "18f", 0.0033, 0.3665, 0.887], ["F", "6c", 0, 0, 0.2366], ["F", "6c", 0, 0, 0.4289], ["F", "18f", 0.0173, 0.2798, 0.1379], ["F", "18f", 0.009, 0.2365, 0.9582]], "relaxed_in": "r²SCAN+U (U = 1.7 eV on Mn)", "starting_structure": "a calculated one from the Materials Project"}, "ground_state": {"method": "r²SCAN+U", "program": "dft", "energy_above_hull_meV_per_atom": 30, "magnetic_order": "antiferromagnetic"}, "notes_on_the_results": {"notes": ["The conductivity isn't settled, since in displacements as large as thermal motion's at 600 K the cubic forces are 30.1% of the harmonic ones, and we trust force constants of the lattice at rest only up to 30%. The fitted force constants give no imaginary phonon.", "Its phonons' widths are on average 27.1% of their frequencies, counting none as over 100%, where we trust this perturbation theory only up to 8%. Without four-phonon scattering, whose calculated rates are unsure once they are so high, the mean width would be 15.1%. The solution itself came to 0.91 W/(m K), as a mean over directions. That and the figures below may be far off, and count as no values. In our tests, crystals that were too anharmonic mostly came out at 0.4 to 0.9 times their measured conductivities, but CuI at 4 times. The force constants were fitted to the forces in 32 randomly displaced supercells, with Born charges found by perturbation theory with PBEsol+U, on the crystal as relaxed in that, with a U of 3.9 eV on Mn.", "By direction, the solution came to 0.88 W/(m K) in the plane of a and b, and 0.97 along c.", "The forces are those of the antiferromagnetic state that was calculated, at 0 K. Its spins then have less symmetry than the crystal, so the fit averages the force constants over their domains, and misses the harmonic forces by 0.8%. Heat that the spins carry is left out, and so is their scattering of phonons. That scattering would lower the lattice's part, above all where the spins are disordered. In our test at 300 K, MnF₂, MnO and MnTe, and NiO and Fe₂O₃ with a U, came out at 0.7 to 1.4 times their measured conductivities, but Cr₂O₃ at 3.4 times.", "The heat capacity is 2.92 MJ/(m³ K). In displacements as large as classical thermal motion's, the cubic forces are 30% of the harmonic ones. The strongest bonds set that figure, which says little of a loosely held atom. Over all the modes, most of which carry little heat, the phonons' widths are on average 27.1% of their frequencies, and would be 15.1% without four-phonon scattering. Four-phonon collisions make 38% of the scattering of those that carry the heat.", "Half of the heat is carried by phonons below 52 cm⁻¹, and nine tenths below 285, in a spectrum that reaches 588 and whose widest gap runs from 434 to 568. Half is carried by free paths of over 0.68 nm, in modes that hold 0.71% of the heat capacity. Half is carried by phonons that are faster than 2.2 km/s, and half by those that live longer than 0.30 ps. These medians follow whichever modes still carry the heat, so more scattering can raise them.", "By frequency, in steps of 50 cm⁻¹ from zero, the shares of the heat are 49, 15, 6, 7, 6, 9 and 3%, with 5% above 350. By branch, counted from the lowest at each wavevector, the first 6 carry 12, 34, 9, 2, 1 and 1%, and the other 63 together 40%.", "These are the 8 modes with the largest shares of the heat on this mesh of 225 wavevectors, each with its number of equivalent wavevectors, its frequency, speed and lifetime, and their joint share: branch 2 at q = (1/5, 0, 0), ×6, 34 cm⁻¹, 2.7 km/s, 3.0 ps, 11.6%; branch 2 at q = (0, 1/5, 1/3), ×6, 37 cm⁻¹, 2.7 km/s, 2.1 ps, 6.9%; branch 2 at q = (1/5, 0, 1/3), ×6, 35 cm⁻¹, 2.6 km/s, 1.8 ps, 5.7%; branch 3 at q = (0, 0, 1/3), ×2, 25 cm⁻¹, 5.6 km/s, 3.1 ps, 4.7%; branch 2 at q = (0, 0, 1/3), ×2, 11 cm⁻¹, 2.6 km/s, 7.6 ps, 2.5%; branch 1 at q = (0, 0, 1/3), ×2, 11 cm⁻¹, 2.6 km/s, 7.6 ps, 2.5%; branch 2 at q = (1/5, 0, 2/3), ×6, 42 cm⁻¹, 2.6 km/s, 0.93 ps, 2.2%; branch 1 at q = (0, 1/5, 1/3), ×6, 32 cm⁻¹, 2.7 km/s, 0.61 ps, 2.0%. The modes nearest Γ also stand for the longer waves that the mesh misses, so their shares, and those of the lowest frequencies, depend on the mesh. The four-phonon rates are sampled at random, so the lifetime and share of a mode that is scattered mostly that way can be far off.", "It would be 13% higher without four-phonon scattering, the same with one isotope of each element, and the same by relaxation times. Tunnelling between modes gives 84% of it, or 0.77 W/(m K), which is left out of the shares of the heat above. In grains of 100 nm, whose walls scatter every phonon, it is 0.91 W/(m K), or 100% as much. That includes 0.77 W/(m K) of tunnelling, which was calculated again with the walls' scattering added to the modes' widths. Of the heat in those grains, tunnelling aside, half is carried below 56 cm⁻¹ and nine tenths below 287, and the lowest three branches carry 54%. With tunnelling, the conductivity within such a grain is 0.88 W/(m K) along a, 0.88 along b and 0.97 along c. Tunnelling isn't calculated again for the mean values without four-phonon scattering and with one isotope of each element, but is held at 0.77 W/(m K).", "By the fitted force constants, the lowest optical mode at Γ is 71 cm⁻¹, moving the atoms mostly perpendicular to c, with 97% of its kinetic energy on F (77% on F4 and 14% on F2); and the lowest mode of the waves that double the cell, at q = (0, 0, 3/2), is 42 cm⁻¹, moving the atoms mostly perpendicular to c, with 56% of its kinetic energy on Mn (56% on Mn2) and 44% on F (28% on F3). A mode can be low because its atoms are heavy, so these shares needn't show which atom is held most loosely.", "At 600 K its phonons are strongly damped. Heat then also shifts their frequencies, which is left out, and can change the value by a third or more.", "A separate calculation of its harmonic spectrum, by frozen waves, found no imaginary mode at its own wavevectors."]}, "run_times": {"this_property": ["Drawing of randomly displaced supercells: 3 s on 4 vCPUs (AMD EPYC).", "r²SCAN+U single point, 36 runs (spin-polarised): from 60 s (230 atoms, 2 k-points) to 11 min (230 atoms, 2×2×2 k-mesh) on 16 vCPUs, summing to 97 min.", "PBEsol+U single point, 2 runs (46 atoms, spin-polarised): 22 s (18 k-points) and 34 s (60 k-points) on 16 vCPUs (Intel Xeon).", "PBEsol+U relaxation (46 atoms, 18 k-points, spin-polarised, 6 steps): 22 s on 16 vCPUs (Intel Xeon).", "PBEsol+U single point with band energies, 2 runs (46 atoms, 60 k-points, spin-polarised): 81 s (bands at 81 k-points) and 1.9 min (bands at 44 k-points) on 16 vCPUs (Intel Xeon).", "PBEsol+U DFPT permittivity and Born charges with their ground state (46 atoms, 36 k-points, further k-points of its own for the field's response, spin-polarised): 1.7 min on 16 vCPUs (AMD EPYC).", "phono3py and FourPhonon, phonon Boltzmann transport with three-phonon scattering and randomly sampled four-phonon processes, after a fit of force constants to given forces (23 atoms, 225 three-phonon q-points): 6.5 min on 16 vCPUs (AMD EPYC).", "Together these used 29 vCPU-hours."]}}